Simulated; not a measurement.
{"material": "amorphous La₀.₈Zn₀.₂O₁.₄ on GaN", "family": "amorphous insulators on GaN and silicon carbide", "design": {"channel": "GaN", "host": "La", "guest": "Zn", "share": 0.2, "nitrogen": 0}, "what": "one periodic stack of amorphous La₀.₈Zn₀.₂O₁.₄ and GaN(0001), with two interfaces", "formula": "Ga120La32Zn8H18N120O65", "method": "Quenched from the melt with the learned potential PET-MAD, and partly relaxed in r²SCAN with the channel's inner planes held. The barriers use this stack's line-up, HSE06 edges for the channel, and dielectric-dependent PBE0 edges for the vibrating glass. The channel is two mirrored halves, whose backs are capped with hydrogen and face each other across a gap.", "check_against_measurements": {"summary": "Barriers for holes were compared with 18 photoemission values from three groups, mostly of simple oxides on GaN. A change of insulator within one group's values was 0.63 eV off, against 1.03 eV for predicting no change, but among the metal oxides alone it was hardly better than predicting no change. Barriers for electrons failed the same check (1.6 eV off, no better than no change), and oxynitrides, the interface's own dipole and the other properties are unchecked.", "properties": {"barrier for holes": {"bar": "missed, with an error in a change of 0.63 eV, where 0.5 was allowed and predicting no change gives 1.03", "least_change_taken_as_resolved": "0.65 eV"}}, "failed": {"barrier for electrons": "an error in a change of 1.63 eV, against a bar of 0.50 and 1.60 for predicting no change"}}, "known_limit": "Against 12 measured cases on GaN and SiC, ten of this method's conduction edges were within about 0.8 eV, as often high as low. MgO's was about 3 eV too low, and that of an oxide of Al and Ti 1.5 eV too high. So a change in the barrier for electrons between insulators was no better than predicting none.", "caveats": ["By our own rule, a cell is partly crystallised if its cations' strongest Bragg peak is over half a perfect crystal's. Glassy ones have 0.15 to 0.4 of it, and some lie between.", "The hybrid's gaps of these glasses can miss those of real films by about 2 eV either way. Silica's is 9.9 eV against a measured 8.9 (Afanas'ev and Stesmans, 2000), and MgO's barriers on GaN are 2.3 eV for holes and 0.1 for electrons, against a measured 1.2 and 2.8 (Supardan and colleagues, 2019)."], "against_photoemission": "This very pair wasn't compared. In the check's La₂O₃ on GaN, the barrier for holes is 0.97 eV below one group's measured value. This design may miss by another amount.", "quench_ps": 13.8, "partly_crystallised": false, "strongest_bragg_peak_of_the_cations": 0.341, "barriers_ev": {"electrons": 1.312, "holes": 0.359}, "r2scan_gap_at_one_k_point_ev": 1.753, "largest_force_left_ev_angstrom": 0.041, "structure_from_learned_potential": {"lattice_angstrom": [[9.567, 5.524, 0.0], [-9.567, 5.524, 0.0], [0.0, 0.0, 47.112]], "sites_fractional": [["Ga", 0.0011, 0.5163, 0.5926], ["Ga", 0.1518, 0.821, 0.5939], ["Ga", 0.0034, 0.0082, 0.5943], ["Ga", 0.1679, 0.338, 0.5987], ["Ga", 0.343, 0.6695, 0.5859], ["Ga", 0.3335, 0.1654, 0.6002], ["Ga", 0.5083, 0.4983, 0.5969], ["Ga", 0.6797, 0.8321, 0.5974], ["Ga", 0.4994, 0.9931, 0.5995], ["Ga", 0.6716, 0.3325, 0.5959], ["Ga", 0.848, 0.6653, 0.5904], ["Ga", 0.8319, 0.1684, 0.5964], ["N", 0.176, 0.6694, 0.5798], ["N", 0.3277, 0.9921, 0.5854], ["N", 0.1734, 0.1756, 0.5831], ["N", 0.3389, 0.4995, 0.5826], ["N", 0.5119, 0.835, 0.5822], ["N", 0.5005, 0.3285, 0.5833], ["N", 0.6748, 0.6637, 0.5823], ["N", 0.8352, 0.0041, 0.5817], ["N", 0.6607, 0.1606, 0.5829], ["N", 0.8312, 0.4948, 0.5784], ["N", 0.0013, 0.8416, 0.5792], ["N", 0.0024, 0.3432, 0.5839], ["Ga", 0.1662, 0.6671, 0.5381], ["Ga", 0.3336, 0.0004, 0.5421], ["Ga", 0.1687, 0.1682, 0.5414], ["Ga", 0.3336, 0.4964, 0.5399], ["Ga", 0.505, 0.8376, 0.5399], ["Ga", 0.4998, 0.3319, 0.5415], ["Ga", 0.6667, 0.6663, 0.5405], ["Ga", 0.8336, 0.0006, 0.5406], ["Ga", 0.6659, 0.1659, 0.5413], ["Ga", 0.8318, 0.4981, 0.5382], ["Ga", 0.0003, 0.8354, 0.5386], ["Ga", 0.0002, 0.3336, 0.5412], ["N", 0.0, 0.5, 0.5268], ["N", 0.1667, 0.8333, 0.5268], ["N", 0.0, 0.0, 0.5268], ["N", 0.1667, 0.3333, 0.5268], ["N", 0.3333, 0.6667, 0.5268], ["N", 0.3333, 0.1667, 0.5268], ["N", 0.5, 0.5, 0.5268], ["N", 0.6667, 0.8333, 0.5268], ["N", 0.5, 0.0, 0.5268], ["N", 0.6667, 0.3333, 0.5268], ["N", 0.8333, 0.6667, 0.5268], ["N", 0.8333, 0.1667, 0.5268], ["Ga", 0.0, 0.5, 0.4853], ["Ga", 0.1667, 0.8333, 0.4853], ["Ga", 0.0, 0.0, 0.4853], ["Ga", 0.1667, 0.3333, 0.4853], ["Ga", 0.3333, 0.6667, 0.4853], ["Ga", 0.3333, 0.1667, 0.4853], ["Ga", 0.5, 0.5, 0.4853], ["Ga", 0.6667, 0.8333, 0.4853], ["Ga", 0.5, 0.0, 0.4853], ["Ga", 0.6667, 0.3333, 0.4853], ["Ga", 0.8333, 0.6667, 0.4853], ["Ga", 0.8333, 0.1667, 0.4853], ["N", 0.1667, 0.6667, 0.4717], ["N", 0.3333, 1.0, 0.4717], ["N", 0.1667, 0.1667, 0.4717], ["N", 0.3333, 0.5, 0.4717], ["N", 0.5, 0.8333, 0.4717], ["N", 0.5, 0.3333, 0.4717], ["N", 0.6667, 0.6667, 0.4717], ["N", 0.8333, 1.0, 0.4717], ["N", 0.6667, 0.1667, 0.4717], ["N", 0.8333, 0.5, 0.4717], ["N", 0.0, 0.8333, 0.4717], ["N", 1.0, 0.3333, 0.4717], ["Ga", 0.1667, 0.6667, 0.4302], ["Ga", 0.3333, 1.0, 0.4302], ["Ga", 0.1667, 0.1667, 0.4302], ["Ga", 0.3333, 0.5, 0.4302], ["Ga", 0.5, 0.8333, 0.4302], ["Ga", 0.5, 0.3333, 0.4302], ["Ga", 0.6667, 0.6667, 0.4302], ["Ga", 0.8333, 1.0, 0.4302], ["Ga", 0.6667, 0.1667, 0.4302], ["Ga", 0.8333, 0.5, 0.4302], ["Ga", 0.0, 0.8333, 0.4302], ["Ga", 1.0, 0.3333, 0.4302], ["N", 0.0, 0.5, 0.4166], ["N", 0.1667, 0.8333, 0.4166], ["N", 0.0, 0.0, 0.4166], ["N", 0.1667, 0.3333, 0.4166], ["N", 0.3333, 0.6667, 0.4166], ["N", 0.3333, 0.1667, 0.4166], ["N", 0.5, 0.5, 0.4166], ["N", 0.6667, 0.8333, 0.4166], ["N", 0.5, 0.0, 0.4166], ["N", 0.6667, 0.3333, 0.4166], ["N", 0.8333, 0.6667, 0.4166], ["N", 0.8333, 0.1667, 0.4166], ["Ga", 0.0, 0.5, 0.375], ["Ga", 0.1667, 0.8333, 0.375], ["Ga", 0.0, 0.0, 0.375], ["Ga", 0.1667, 0.3333, 0.375], ["Ga", 0.3333, 0.6667, 0.375], ["Ga", 0.3333, 0.1667, 0.375], ["Ga", 0.5, 0.5, 0.375], ["Ga", 0.6667, 0.8333, 0.375], ["Ga", 0.5, 0.0, 0.375], ["Ga", 0.6667, 0.3333, 0.375], ["Ga", 0.8333, 0.6667, 0.375], ["Ga", 0.8333, 0.1667, 0.375], ["N", 0.1667, 0.6667, 0.3615], ["N", 0.3333, 1.0, 0.3615], ["N", 0.1667, 0.1667, 0.3615], ["N", 0.3333, 0.5, 0.3615], ["N", 0.5, 0.8333, 0.3615], ["N", 0.5, 0.3333, 0.3615], ["N", 0.6667, 0.6667, 0.3615], ["N", 0.8333, 1.0, 0.3615], ["N", 0.6667, 0.1667, 0.3615], ["N", 0.8333, 0.5, 0.3615], ["N", 0.0, 0.8333, 0.3615], ["N", 1.0, 0.3333, 0.3615], ["H", 0.3333, 1.0, 0.3398], ["H", 0.1667, 0.1667, 0.3398], ["H", 0.3333, 0.5, 0.3398], ["H", 0.5, 0.8333, 0.3398], ["H", 0.6667, 0.6667, 0.3398], ["H", 0.6667, 0.1667, 0.3398], ["H", 0.8333, 0.5, 0.3398], ["H", 0.0, 0.8333, 0.3398], ["H", 1.0, 0.3333, 0.3398], ["Ga", 0.0011, 0.4991, 0.9966], ["Ga", 0.1597, 0.8289, 0.9978], ["Ga", 0.9922, 0.9962, 0.0014], ["Ga", 0.1687, 0.3339, 0.9998], ["Ga", 0.3349, 0.6653, 0.0001], ["Ga", 0.3328, 0.1585, 0.0018], ["Ga", 0.5016, 0.4921, 0.9972], ["Ga", 0.6623, 0.8247, 0.0009], ["Ga", 0.4991, 0.9994, 0.0004], ["Ga", 0.6679, 0.3323, 0.0094], ["Ga", 0.831, 0.663, 0.0006], ["Ga", 0.8375, 0.1725, 0.9969], ["N", 0.1651, 0.664, 0.0123], ["N", 0.3293, 0.9909, 0.014], ["N", 0.1654, 0.164, 0.013], ["N", 0.3378, 0.4984, 0.0128], ["N", 0.4997, 0.8325, 0.0134], ["N", 0.4984, 0.3286, 0.0147], ["N", 0.6631, 0.6591, 0.0138], ["N", 0.8258, 0.0001, 0.0131], ["N", 0.6687, 0.1649, 0.0138], ["N", 0.8372, 0.4989, 0.0134], ["N", 0.9966, 0.8308, 0.0138], ["N", 0.0012, 0.3346, 0.0125], ["Ga", 0.1665, 0.6665, 0.0542], ["Ga", 0.3322, 0.9977, 0.0552], ["Ga", 0.1661, 0.1667, 0.055], ["Ga", 0.3342, 0.5, 0.0545], ["Ga", 0.4998, 0.8327, 0.0551], ["Ga", 0.4978, 0.3336, 0.0564], ["Ga", 0.6658, 0.6654, 0.0551], ["Ga", 0.8321, 0.0004, 0.0548], ["Ga", 0.6674, 0.1638, 0.056], ["Ga", 0.8371, 0.5026, 0.056], ["Ga", 0.0006, 0.8335, 0.0551], ["Ga", 0.0, 0.3338, 0.0543], ["N", 0.0, 0.5, 0.0687], ["N", 0.1667, 0.8333, 0.0687], ["N", 0.0, 0.0, 0.0687], ["N", 0.1667, 0.3333, 0.0687], ["N", 0.3333, 0.6667, 0.0687], ["N", 0.3333, 0.1667, 0.0687], ["N", 0.5, 0.5, 0.0687], ["N", 0.6667, 0.8333, 0.0687], ["N", 0.5, 0.0, 0.0687], ["N", 0.6667, 0.3333, 0.0687], ["N", 0.8333, 0.6667, 0.0687], ["N", 0.8333, 0.1667, 0.0687], ["Ga", 0.0, 0.5, 0.1103], ["Ga", 0.1667, 0.8333, 0.1103], ["Ga", 0.0, 0.0, 0.1103], ["Ga", 0.1667, 0.3333, 0.1103], ["Ga", 0.3333, 0.6667, 0.1103], ["Ga", 0.3333, 0.1667, 0.1103], ["Ga", 0.5, 0.5, 0.1103], ["Ga", 0.6667, 0.8333, 0.1103], ["Ga", 0.5, 0.0, 0.1103], ["Ga", 0.6667, 0.3333, 0.1103], ["Ga", 0.8333, 0.6667, 0.1103], ["Ga", 0.8333, 0.1667, 0.1103], ["N", 0.1667, 0.6667, 0.1238], ["N", 0.3333, 1.0, 0.1238], ["N", 0.1667, 0.1667, 0.1238], ["N", 0.3333, 0.5, 0.1238], ["N", 0.5, 0.8333, 0.1238], ["N", 0.5, 0.3333, 0.1238], ["N", 0.6667, 0.6667, 0.1238], ["N", 0.8333, 1.0, 0.1238], ["N", 0.6667, 0.1667, 0.1238], ["N", 0.8333, 0.5, 0.1238], ["N", 0.0, 0.8333, 0.1238], ["N", 1.0, 0.3333, 0.1238], ["Ga", 0.1667, 0.6667, 0.1654], ["Ga", 0.3333, 1.0, 0.1654], ["Ga", 0.1667, 0.1667, 0.1654], ["Ga", 0.3333, 0.5, 0.1654], ["Ga", 0.5, 0.8333, 0.1654], ["Ga", 0.5, 0.3333, 0.1654], ["Ga", 0.6667, 0.6667, 0.1654], ["Ga", 0.8333, 1.0, 0.1654], ["Ga", 0.6667, 0.1667, 0.1654], ["Ga", 0.8333, 0.5, 0.1654], ["Ga", 0.0, 0.8333, 0.1654], ["Ga", 1.0, 0.3333, 0.1654], ["N", 0.0, 0.5, 0.179], ["N", 0.1667, 0.8333, 0.179], ["N", 0.0, 0.0, 0.179], ["N", 0.1667, 0.3333, 0.179], ["N", 0.3333, 0.6667, 0.179], ["N", 0.3333, 0.1667, 0.179], ["N", 0.5, 0.5, 0.179], ["N", 0.6667, 0.8333, 0.179], ["N", 0.5, 0.0, 0.179], ["N", 0.6667, 0.3333, 0.179], ["N", 0.8333, 0.6667, 0.179], ["N", 0.8333, 0.1667, 0.179], ["Ga", 0.0, 0.5, 0.2205], ["Ga", 0.1667, 0.8333, 0.2205], ["Ga", 0.0, 0.0, 0.2205], ["Ga", 0.1667, 0.3333, 0.2205], ["Ga", 0.3333, 0.6667, 0.2205], ["Ga", 0.3333, 0.1667, 0.2205], ["Ga", 0.5, 0.5, 0.2205], ["Ga", 0.6667, 0.8333, 0.2205], ["Ga", 0.5, 0.0, 0.2205], ["Ga", 0.6667, 0.3333, 0.2205], ["Ga", 0.8333, 0.6667, 0.2205], ["Ga", 0.8333, 0.1667, 0.2205], ["N", 0.1667, 0.6667, 0.2341], ["N", 0.3333, 1.0, 0.2341], ["N", 0.1667, 0.1667, 0.2341], ["N", 0.3333, 0.5, 0.2341], ["N", 0.5, 0.8333, 0.2341], ["N", 0.5, 0.3333, 0.2341], ["N", 0.6667, 0.6667, 0.2341], ["N", 0.8333, 1.0, 0.2341], ["N", 0.6667, 0.1667, 0.2341], ["N", 0.8333, 0.5, 0.2341], ["N", 0.0, 0.8333, 0.2341], ["N", 1.0, 0.3333, 0.2341], ["H", 0.3333, 1.0, 0.2557], ["H", 0.1667, 0.1667, 0.2557], ["H", 0.3333, 0.5, 0.2557], ["H", 0.5, 0.8333, 0.2557], ["H", 0.6667, 0.6667, 0.2557], ["H", 0.6667, 0.1667, 0.2557], ["H", 0.8333, 0.5, 0.2557], ["H", 0.0, 0.8333, 0.2557], ["H", 1.0, 0.3333, 0.2557], ["O", 0.7039, 0.083, 0.8146], ["La", 0.896, 0.6435, 0.8123], ["La", 0.9153, 0.9685, 0.8723], ["O", 0.8341, 0.1964, 0.9576], ["La", 0.515, 0.8349, 0.7371], ["O", 0.504, 0.5009, 0.6355], ["O", 0.5378, 0.7299, 0.7823], ["O", 0.5165, 0.1831, 0.8459], ["O", 0.0461, 0.6724, 0.7387], ["La", 0.4842, 0.6046, 0.9278], ["O", 0.7638, 0.3856, 0.8021], ["O", 0.347, 0.1491, 0.9633], ["O", 0.8342, 0.1728, 0.6346], ["O", 0.5358, 0.753, 0.6911], ["La", 0.1426, 0.0871, 0.8012], ["La", 0.9503, 0.6505, 0.9248], ["O", 0.6597, 0.5639, 0.8282], ["La", 0.8973, 0.7863, 0.6575], ["O", 0.7653, 0.6245, 0.7677], ["O", 0.0048, 0.6716, 0.6193], ["O", 0.4242, 0.4539, 0.6951], ["La", 0.3422, 0.1651, 0.7368], ["O", 0.0855, 0.5868, 0.8126], ["La", 0.5583, 0.1642, 0.7971], ["Zn", 0.1798, 0.6405, 0.716], ["O", 0.6796, 0.8401, 0.8491], ["O", 0.7625, 0.3916, 0.9085], ["O", 0.1661, 0.5744, 0.6778], ["O", 0.4494, 0.1521, 0.6939], ["La", 0.3282, 0.7053, 0.8027], ["O", 0.4881, 0.9479, 0.6373], ["La", 0.249, 0.3534, 0.8699], ["O", 0.7931, 0.9157, 0.7503], ["O", 0.5093, 0.5118, 0.8829], ["O", 0.7856, 0.0801, 0.8903], ["Zn", 0.6037, 0.6318, 0.699], ["La", 0.9187, 0.8183, 0.7314], ["O", 0.1971, 0.5082, 0.905], ["O", 0.3459, 0.1639, 0.6392], ["O", 0.3773, 0.2598, 0.7832], ["O", 0.1741, 0.1278, 0.8499], ["La", 0.6851, 0.9907, 0.9362], ["La", 0.5383, 0.2476, 0.9356], ["O", 0.4861, 0.0558, 0.9042], ["La", 0.1667, 0.1487, 0.9393], ["O", 0.7638, 0.357, 0.695], ["La", 0.7159, 0.9877, 0.667], ["La", 0.3123, 0.0417, 0.8721], ["O", 0.9595, 0.2237, 0.6868], ["O", 0.9828, 0.1441, 0.7901], ["O", 0.1747, 0.363, 0.6374], ["Zn", 0.6237, 0.1827, 0.713], ["La", 0.5579, 0.3542, 0.6645], ["O", 0.1416, 0.9691, 0.7566], ["La", 0.9357, 0.3206, 0.8091], ["La", 0.3641, 0.5757, 0.6594], ["O", 0.1411, 0.8202, 0.9588], ["La", 0.6623, 0.4188, 0.8661], ["O", 0.3864, 0.9088, 0.7749], ["La", 0.9222, 0.1543, 0.7346], ["La", 0.3293, 0.8471, 0.9326], ["O", 0.676, 0.0457, 0.7149], ["La", 0.9351, 0.3837, 0.6621], ["Zn", 0.5539, 0.6411, 0.8514], ["O", 0.3589, 0.2251, 0.9033], ["O", 0.5162, 0.0194, 0.9614], ["Zn", 0.8323, 0.8194, 0.9482], ["O", 0.3736, 0.5344, 0.8286], ["O", 0.8727, 0.8196, 0.9082], ["O", 0.0071, 0.5073, 0.9566], ["O", 0.5097, 0.4588, 0.9591], ["O", 0.302, 0.5911, 0.7398], ["La", 0.5265, 0.5131, 0.7894], ["O", 0.0638, 0.1848, 0.8994], ["O", 0.7252, 0.3768, 0.633], ["Zn", 0.2773, 0.4282, 0.7243], ["O", 0.0143, 0.9967, 0.6324], ["O", 0.7692, 0.6326, 0.698], ["O", 0.9054, 0.5843, 0.8607], ["O", 0.3445, 0.83, 0.8442], ["Zn", 0.2196, 0.8452, 0.7511], ["La", 0.1138, 0.151, 0.669], ["O", 0.1794, 0.2333, 0.723], ["O", 0.1729, 0.34, 0.9602], ["O", 0.8243, 0.652, 0.9617], ["O", 0.884, 0.9418, 0.6893], ["O", 0.1663, 0.8074, 0.8957], ["O", 0.0369, 0.3684, 0.8573], ["O", 0.7068, 0.818, 0.6351], ["O", 0.3258, 0.8559, 0.715], ["O", 0.1082, 0.9172, 0.6817], ["O", 0.6523, 0.7954, 0.961], ["La", 0.7618, 0.9116, 0.7997], ["O", 0.9465, 0.8814, 0.8197], ["La", 0.1346, 0.6217, 0.8637], ["La", 0.8176, 0.4565, 0.7438], ["La", 0.3176, 0.9424, 0.6702], ["O", 0.5103, 0.8108, 0.9068], ["O", 0.3438, 0.6664, 0.9603], ["Zn", 0.1743, 0.5046, 0.9467], ["La", 0.5763, 0.9713, 0.8638], ["La", 0.9397, 0.3062, 0.9082], ["O", 0.9184, 0.3313, 0.7577], ["O", 0.9661, 0.9958, 0.9627], ["O", 0.5844, 0.2491, 0.7487]]}, "structure_after_r2scan": {"lattice_angstrom": [[9.567, 5.524, 0.0], [-9.567, 5.524, 0.0], [0.0, 0.0, 47.112]], "sites_fractional": [["Ga", 0.9997, 0.513, 0.5918], ["Ga", 0.1484, 0.8219, 0.5946], ["Ga", 0.0032, 0.008, 0.5948], ["Ga", 0.1665, 0.3392, 0.599], ["Ga", 0.3409, 0.6705, 0.5864], ["Ga", 0.3325, 0.167, 0.5998], ["Ga", 0.5062, 0.5012, 0.5975], ["Ga", 0.6779, 0.8347, 0.5977], ["Ga", 0.4943, 0.9927, 0.6], ["Ga", 0.6691, 0.3334, 0.596], ["Ga", 0.8489, 0.6661, 0.5918], ["Ga", 0.8305, 0.1676, 0.5969], ["N", 0.1731, 0.6699, 0.5804], ["N", 0.3252, 0.9926, 0.585], ["N", 0.1721, 0.1767, 0.5831], ["N", 0.337, 0.5006, 0.5824], ["N", 0.5095, 0.8362, 0.5823], ["N", 0.4998, 0.3319, 0.5831], ["N", 0.6752, 0.6658, 0.583], ["N", 0.8353, 0.0049, 0.5818], ["N", 0.6589, 0.1608, 0.5833], ["N", 0.831, 0.4958, 0.5787], ["N", 0.9997, 0.8419, 0.5791], ["N", 0.0006, 0.3413, 0.5834], ["Ga", 0.1662, 0.6675, 0.5385], ["Ga", 0.3329, 0.0002, 0.5423], ["Ga", 0.1684, 0.1682, 0.5417], ["Ga", 0.3334, 0.4966, 0.5402], ["Ga", 0.505, 0.8378, 0.5402], ["Ga", 0.4996, 0.3325, 0.5417], ["Ga", 0.6673, 0.6666, 0.5412], ["Ga", 0.8338, 0.0007, 0.5409], ["Ga", 0.6655, 0.1658, 0.5417], ["Ga", 0.8316, 0.4985, 0.5385], ["Ga", 1.0, 0.8353, 0.5389], ["Ga", 0.9999, 0.3331, 0.5413], ["N", 0.0, 0.5, 0.5268], ["N", 0.1667, 0.8333, 0.5268], ["N", 0.0, 0.0, 0.5268], ["N", 0.1667, 0.3333, 0.5268], ["N", 0.3333, 0.6667, 0.5268], ["N", 0.3333, 0.1667, 0.5268], ["N", 0.5, 0.5, 0.5268], ["N", 0.6667, 0.8333, 0.5268], ["N", 0.5, 0.0, 0.5268], ["N", 0.6667, 0.3333, 0.5268], ["N", 0.8333, 0.6667, 0.5268], ["N", 0.8333, 0.1667, 0.5268], ["Ga", 0.0, 0.5, 0.4853], ["Ga", 0.1667, 0.8333, 0.4853], ["Ga", 0.0, 0.0, 0.4853], ["Ga", 0.1667, 0.3333, 0.4853], ["Ga", 0.3333, 0.6667, 0.4853], ["Ga", 0.3333, 0.1667, 0.4853], ["Ga", 0.5, 0.5, 0.4853], ["Ga", 0.6667, 0.8333, 0.4853], ["Ga", 0.5, 0.0, 0.4853], ["Ga", 0.6667, 0.3333, 0.4853], ["Ga", 0.8333, 0.6667, 0.4853], ["Ga", 0.8333, 0.1667, 0.4853], ["N", 0.1667, 0.6667, 0.4717], ["N", 0.3333, 1.0, 0.4717], ["N", 0.1667, 0.1667, 0.4717], ["N", 0.3333, 0.5, 0.4717], ["N", 0.5, 0.8333, 0.4717], ["N", 0.5, 0.3333, 0.4717], ["N", 0.6667, 0.6667, 0.4717], ["N", 0.8333, 1.0, 0.4717], ["N", 0.6667, 0.1667, 0.4717], ["N", 0.8333, 0.5, 0.4717], ["N", 0.0, 0.8333, 0.4717], ["N", 1.0, 0.3333, 0.4717], ["Ga", 0.1667, 0.6667, 0.4302], ["Ga", 0.3333, 1.0, 0.4302], ["Ga", 0.1667, 0.1667, 0.4302], ["Ga", 0.3333, 0.5, 0.4302], ["Ga", 0.5, 0.8333, 0.4302], ["Ga", 0.5, 0.3333, 0.4302], ["Ga", 0.6667, 0.6667, 0.4302], ["Ga", 0.8333, 1.0, 0.4302], ["Ga", 0.6667, 0.1667, 0.4302], ["Ga", 0.8333, 0.5, 0.4302], ["Ga", 0.0, 0.8333, 0.4302], ["Ga", 1.0, 0.3333, 0.4302], ["N", 0.0, 0.5, 0.4166], ["N", 0.1667, 0.8333, 0.4166], ["N", 0.0, 0.0, 0.4166], ["N", 0.1667, 0.3333, 0.4166], ["N", 0.3333, 0.6667, 0.4166], ["N", 0.3333, 0.1667, 0.4166], ["N", 0.5, 0.5, 0.4166], ["N", 0.6667, 0.8333, 0.4166], ["N", 0.5, 0.0, 0.4166], ["N", 0.6667, 0.3333, 0.4166], ["N", 0.8333, 0.6667, 0.4166], ["N", 0.8333, 0.1667, 0.4166], ["Ga", 0.0, 0.5, 0.375], ["Ga", 0.1667, 0.8333, 0.375], ["Ga", 0.0, 0.0, 0.375], ["Ga", 0.1667, 0.3333, 0.375], ["Ga", 0.3333, 0.6667, 0.375], ["Ga", 0.3333, 0.1667, 0.375], ["Ga", 0.5, 0.5, 0.375], ["Ga", 0.6667, 0.8333, 0.375], ["Ga", 0.5, 0.0, 0.375], ["Ga", 0.6667, 0.3333, 0.375], ["Ga", 0.8333, 0.6667, 0.375], ["Ga", 0.8333, 0.1667, 0.375], ["N", 0.1667, 0.6667, 0.3615], ["N", 0.3333, 1.0, 0.3615], ["N", 0.1667, 0.1667, 0.3615], ["N", 0.3333, 0.5, 0.3615], ["N", 0.5, 0.8333, 0.3615], ["N", 0.5, 0.3333, 0.3615], ["N", 0.6667, 0.6667, 0.3615], ["N", 0.8333, 1.0, 0.3615], ["N", 0.6667, 0.1667, 0.3615], ["N", 0.8333, 0.5, 0.3615], ["N", 0.0, 0.8333, 0.3615], ["N", 1.0, 0.3333, 0.3615], ["H", 0.3333, 1.0, 0.3398], ["H", 0.1667, 0.1667, 0.3398], ["H", 0.3333, 0.5, 0.3398], ["H", 0.5, 0.8333, 0.3398], ["H", 0.6667, 0.6667, 0.3398], ["H", 0.6667, 0.1667, 0.3398], ["H", 0.8333, 0.5, 0.3398], ["H", 0.0, 0.8333, 0.3398], ["H", 1.0, 0.3333, 0.3398], ["Ga", 0.9994, 0.5002, 0.9961], ["Ga", 0.1581, 0.8297, 0.998], ["Ga", 0.9921, 0.9973, 0.002], ["Ga", 0.1687, 0.3365, 0.9999], ["Ga", 0.3337, 0.6675, 0.0], ["Ga", 0.3311, 0.1597, 0.0006], ["Ga", 0.5007, 0.4953, 0.9969], ["Ga", 0.6619, 0.8279, 0.0006], ["Ga", 0.4991, 0.0021, 0.0004], ["Ga", 0.6671, 0.333, 0.0083], ["Ga", 0.8303, 0.6654, 1.0], ["Ga", 0.8381, 0.1734, 0.9974], ["N", 0.1635, 0.6647, 0.0125], ["N", 0.3286, 0.9933, 0.0139], ["N", 0.1653, 0.1662, 0.0132], ["N", 0.3379, 0.5013, 0.013], ["N", 0.4989, 0.8345, 0.0136], ["N", 0.4977, 0.33, 0.0141], ["N", 0.6628, 0.6617, 0.0137], ["N", 0.8255, 0.0012, 0.0137], ["N", 0.669, 0.1669, 0.0142], ["N", 0.8357, 0.5006, 0.0131], ["N", 0.9956, 0.8315, 0.0142], ["N", 0.0014, 0.3371, 0.0128], ["Ga", 0.1661, 0.6665, 0.054], ["Ga", 0.332, 0.9981, 0.0548], ["Ga", 0.1663, 0.167, 0.0548], ["Ga", 0.3344, 0.5005, 0.0544], ["Ga", 0.4997, 0.8331, 0.0549], ["Ga", 0.4977, 0.3336, 0.0557], ["Ga", 0.6657, 0.6657, 0.0547], ["Ga", 0.8317, 0.0004, 0.0548], ["Ga", 0.6674, 0.1644, 0.0557], ["Ga", 0.8369, 0.5027, 0.0554], ["Ga", 0.0003, 0.8333, 0.055], ["Ga", 0.0001, 0.3342, 0.0542], ["N", 0.0, 0.5, 0.0687], ["N", 0.1667, 0.8333, 0.0687], ["N", 0.0, 0.0, 0.0687], ["N", 0.1667, 0.3333, 0.0687], ["N", 0.3333, 0.6667, 0.0687], ["N", 0.3333, 0.1667, 0.0687], ["N", 0.5, 0.5, 0.0687], ["N", 0.6667, 0.8333, 0.0687], ["N", 0.5, 0.0, 0.0687], ["N", 0.6667, 0.3333, 0.0687], ["N", 0.8333, 0.6667, 0.0687], ["N", 0.8333, 0.1667, 0.0687], ["Ga", 0.0, 0.5, 0.1103], ["Ga", 0.1667, 0.8333, 0.1103], ["Ga", 0.0, 0.0, 0.1103], ["Ga", 0.1667, 0.3333, 0.1103], ["Ga", 0.3333, 0.6667, 0.1103], ["Ga", 0.3333, 0.1667, 0.1103], ["Ga", 0.5, 0.5, 0.1103], ["Ga", 0.6667, 0.8333, 0.1103], ["Ga", 0.5, 0.0, 0.1103], ["Ga", 0.6667, 0.3333, 0.1103], ["Ga", 0.8333, 0.6667, 0.1103], ["Ga", 0.8333, 0.1667, 0.1103], ["N", 0.1667, 0.6667, 0.1238], ["N", 0.3333, 1.0, 0.1238], ["N", 0.1667, 0.1667, 0.1238], ["N", 0.3333, 0.5, 0.1238], ["N", 0.5, 0.8333, 0.1238], ["N", 0.5, 0.3333, 0.1238], ["N", 0.6667, 0.6667, 0.1238], ["N", 0.8333, 1.0, 0.1238], ["N", 0.6667, 0.1667, 0.1238], ["N", 0.8333, 0.5, 0.1238], ["N", 0.0, 0.8333, 0.1238], ["N", 1.0, 0.3333, 0.1238], ["Ga", 0.1667, 0.6667, 0.1654], ["Ga", 0.3333, 1.0, 0.1654], ["Ga", 0.1667, 0.1667, 0.1654], ["Ga", 0.3333, 0.5, 0.1654], ["Ga", 0.5, 0.8333, 0.1654], ["Ga", 0.5, 0.3333, 0.1654], ["Ga", 0.6667, 0.6667, 0.1654], ["Ga", 0.8333, 1.0, 0.1654], ["Ga", 0.6667, 0.1667, 0.1654], ["Ga", 0.8333, 0.5, 0.1654], ["Ga", 0.0, 0.8333, 0.1654], ["Ga", 1.0, 0.3333, 0.1654], ["N", 0.0, 0.5, 0.179], ["N", 0.1667, 0.8333, 0.179], ["N", 0.0, 0.0, 0.179], ["N", 0.1667, 0.3333, 0.179], ["N", 0.3333, 0.6667, 0.179], ["N", 0.3333, 0.1667, 0.179], ["N", 0.5, 0.5, 0.179], ["N", 0.6667, 0.8333, 0.179], ["N", 0.5, 0.0, 0.179], ["N", 0.6667, 0.3333, 0.179], ["N", 0.8333, 0.6667, 0.179], ["N", 0.8333, 0.1667, 0.179], ["Ga", 0.0, 0.5, 0.2205], ["Ga", 0.1667, 0.8333, 0.2205], ["Ga", 0.0, 0.0, 0.2205], ["Ga", 0.1667, 0.3333, 0.2205], ["Ga", 0.3333, 0.6667, 0.2205], ["Ga", 0.3333, 0.1667, 0.2205], ["Ga", 0.5, 0.5, 0.2205], ["Ga", 0.6667, 0.8333, 0.2205], ["Ga", 0.5, 0.0, 0.2205], ["Ga", 0.6667, 0.3333, 0.2205], ["Ga", 0.8333, 0.6667, 0.2205], ["Ga", 0.8333, 0.1667, 0.2205], ["N", 0.1667, 0.6667, 0.2341], ["N", 0.3333, 1.0, 0.2341], ["N", 0.1667, 0.1667, 0.2341], ["N", 0.3333, 0.5, 0.2341], ["N", 0.5, 0.8333, 0.2341], ["N", 0.5, 0.3333, 0.2341], ["N", 0.6667, 0.6667, 0.2341], ["N", 0.8333, 1.0, 0.2341], ["N", 0.6667, 0.1667, 0.2341], ["N", 0.8333, 0.5, 0.2341], ["N", 0.0, 0.8333, 0.2341], ["N", 1.0, 0.3333, 0.2341], ["H", 0.3333, 1.0, 0.2557], ["H", 0.1667, 0.1667, 0.2557], ["H", 0.3333, 0.5, 0.2557], ["H", 0.5, 0.8333, 0.2557], ["H", 0.6667, 0.6667, 0.2557], ["H", 0.6667, 0.1667, 0.2557], ["H", 0.8333, 0.5, 0.2557], ["H", 0.0, 0.8333, 0.2557], ["H", 1.0, 0.3333, 0.2557], ["O", 0.6917, 0.0936, 0.8146], ["La", 0.8962, 0.6648, 0.8129], ["La", 0.9078, 0.9808, 0.8716], ["O", 0.837, 0.1967, 0.9589], ["La", 0.5069, 0.8466, 0.7374], ["O", 0.4983, 0.5099, 0.636], ["O", 0.5306, 0.7422, 0.7815], ["O", 0.496, 0.1817, 0.8445], ["O", 0.0438, 0.6966, 0.7388], ["La", 0.4767, 0.6138, 0.927], ["O", 0.7431, 0.3953, 0.8133], ["O", 0.3387, 0.1516, 0.9622], ["O", 0.8354, 0.1737, 0.635], ["O", 0.5292, 0.7561, 0.6921], ["La", 0.1364, 0.1097, 0.8009], ["La", 0.9441, 0.6574, 0.9232], ["O", 0.661, 0.5919, 0.8289], ["La", 0.8791, 0.7932, 0.6583], ["O", 0.7646, 0.6407, 0.7687], ["O", 0.9997, 0.678, 0.6207], ["O", 0.4141, 0.4561, 0.6984], ["La", 0.336, 0.2062, 0.7362], ["O", 0.0759, 0.5962, 0.8127], ["La", 0.5522, 0.1791, 0.7967], ["Zn", 0.1703, 0.6567, 0.716], ["O", 0.6734, 0.8545, 0.8492], ["O", 0.7548, 0.4009, 0.9072], ["O", 0.1552, 0.5686, 0.6796], ["O", 0.4331, 0.1622, 0.6949], ["La", 0.3162, 0.7127, 0.801], ["O", 0.4698, 0.9438, 0.6377], ["La", 0.2484, 0.3639, 0.8705], ["O", 0.7879, 0.9354, 0.7499], ["O", 0.5064, 0.521, 0.8833], ["O", 0.7761, 0.0933, 0.8895], ["Zn", 0.5931, 0.6319, 0.7023], ["La", 0.9258, 0.849, 0.7312], ["O", 0.201, 0.5146, 0.9054], ["O", 0.3513, 0.1701, 0.6384], ["O", 0.3658, 0.284, 0.7835], ["O", 0.1641, 0.1391, 0.8497], ["La", 0.6836, 0.0021, 0.9355], ["La", 0.5265, 0.2656, 0.9323], ["O", 0.4716, 0.0645, 0.9034], ["La", 0.1528, 0.1512, 0.9387], ["O", 0.747, 0.369, 0.6936], ["La", 0.6932, 0.9951, 0.6681], ["La", 0.2965, 0.0449, 0.8713], ["O", 0.935, 0.2352, 0.6879], ["O", 0.9723, 0.164, 0.7903], ["O", 0.1677, 0.3685, 0.6373], ["Zn", 0.6086, 0.1999, 0.7149], ["La", 0.5457, 0.3573, 0.6642], ["O", 0.1499, 0.9987, 0.7561], ["La", 0.9234, 0.3358, 0.811], ["La", 0.3567, 0.5825, 0.6613], ["O", 0.1363, 0.8206, 0.9595], ["La", 0.6667, 0.4268, 0.8621], ["O", 0.3864, 0.9228, 0.7734], ["La", 0.902, 0.1746, 0.7368], ["La", 0.3264, 0.8585, 0.9331], ["O", 0.6583, 0.0608, 0.7156], ["La", 0.9209, 0.393, 0.6619], ["Zn", 0.5479, 0.6544, 0.8525], ["O", 0.3414, 0.2322, 0.9024], ["O", 0.5164, 0.0264, 0.9619], ["Zn", 0.8269, 0.8237, 0.9478], ["O", 0.3653, 0.5526, 0.8299], ["O", 0.8807, 0.8403, 0.9084], ["O", 0.0006, 0.5086, 0.9564], ["O", 0.5077, 0.4674, 0.9587], ["O", 0.2847, 0.6047, 0.7421], ["La", 0.527, 0.5315, 0.7901], ["O", 0.0532, 0.1923, 0.8994], ["O", 0.717, 0.3796, 0.6329], ["Zn", 0.2534, 0.4436, 0.7248], ["O", 0.0207, 0.9964, 0.6326], ["O", 0.7677, 0.6501, 0.7007], ["O", 0.91, 0.606, 0.8618], ["O", 0.3326, 0.839, 0.8431], ["Zn", 0.2231, 0.8716, 0.7493], ["La", 0.0814, 0.1587, 0.6701], ["O", 0.1522, 0.2491, 0.7223], ["O", 0.1757, 0.3469, 0.9609], ["O", 0.8216, 0.657, 0.9613], ["O", 0.8679, 0.9568, 0.6873], ["O", 0.1622, 0.812, 0.8966], ["O", 0.0263, 0.3788, 0.858], ["O", 0.6983, 0.8286, 0.6356], ["O", 0.3175, 0.8617, 0.7127], ["O", 0.0861, 0.9211, 0.6859], ["O", 0.6502, 0.8045, 0.9609], ["La", 0.7539, 0.9253, 0.7999], ["O", 0.9424, 0.8999, 0.8192], ["La", 0.1378, 0.6345, 0.8636], ["La", 0.8113, 0.4875, 0.7403], ["La", 0.2978, 0.9568, 0.6705], ["O", 0.5047, 0.8208, 0.907], ["O", 0.338, 0.6713, 0.9607], ["Zn", 0.1689, 0.5078, 0.9467], ["La", 0.5666, 0.983, 0.863], ["La", 0.9345, 0.3177, 0.9059], ["O", 0.8809, 0.3429, 0.7601], ["O", 0.9642, 0.9954, 0.964], ["O", 0.5774, 0.2866, 0.7486]]}, "definitions": "The barrier for holes is the channel's valence edge less the insulator's, and that for electrons is the insulator's conduction edge less the channel's. By our own rule, the glass's valence edge passes over one filled level for every 20 anions, which in oxides usually puts it 0.2 to 0.7 eV under the highest, and with nitrogen can put it further. Its conduction edge passes over up to as many empty levels that are spread over fewer than ten atoms.", "run_times": ["r²SCAN and HSE06 on the channel's crystal (4 atoms): 11 s on 16 vCPUs (Intel Xeon).", "melt, quench and vibrations of the glass with PET-MAD, 6 runs (96 atoms): 1,725 to 1,817 s each on 4 vCPUs (AMD EPYC).", "r²SCAN relaxation of the glass in the DFT code, 6 runs (96 atoms): 185 to 885 s each on 16 vCPUs (AMD EPYC).", "levels of the glass in the DFT code, once with HSE06 and twice with dielectric-dependent PBE0, 6 runs (96 atoms): 302 to 584 s each on 16 vCPUs (AMD EPYC, Intel Xeon).", "melt and quench of the insulator on the channel with PET-MAD, 10 runs (273 atoms): 921 to 1,652 s each on 16 vCPUs (AMD EPYC, Intel Xeon).", "r²SCAN relaxation of the stack in the DFT code, 10 runs (363 atoms): 417 to 1,070 s each on 16 vCPUs (AMD EPYC, Intel Xeon)."]}